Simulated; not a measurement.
{"formula": "Ni6Rh2Zn", "space_group": "C2/m", "property": "relaxed structure and formation energy", "method": {"name": "r²SCAN", "program": "dft", "known_error": "On magnetic metals in our tests, it missed measured formation enthalpies by 0.08 eV per atom and volumes by 2% on average. Its competing phases and elements may have used any of our builds. Put on one zero, their energies agreed within 0.13 meV per atom in nine of ten, but about one magnetic run in fifty ended in another state."}, "notes": ["A learned potential took the relaxation's first steps, and DFT finished it. No distortion of lower symmetry was looked for, except any that an order of spins or orbitals brings, so the crystal may be unstable against one.", "The hull is built from a list of measured and predicted phases of these elements, in the same method. Most of those were relaxed by a learned potential and then loosely by DFT, which in a few left the potential's cell as it was.", "In our tests the cohesive energies of 22 transition metals missed by 0.4 eV per atom on average, and a compound carries its elements' errors in proportion.", "The states at the Fermi level are averaged over about 0.1 eV.", "A label such as Ni1 counts that element's sites, in the structure's order.", "The formation energy is relative to ferromagnetic fcc Ni, fcc Rh and hcp Zn.", "Our list of phases has no other structure of this formula, so none was compared.", "The calculation leaves out spin–orbit coupling, which is strong on Rh, and can change or remove the moments, and with them the order and any gap.", "r²SCAN can give a metal moments that are too large, or that the real one lacks, and can choose the wrong order."], "structure": {"cell": {"a": 8.056, "b": 3.583, "c": 7.657, "beta": 108.72}, "sites": [["Ni", "4i", 0.0024, 0, 0.3397], ["Ni", "4i", 0.3353, 0, 0.1127], ["Ni", "4i", 0.3372, 0, 0.4451], ["Rh", "4i", 0.3276, 0, 0.7711], ["Zn", "2a", 0, 0, 0]], "relaxed_in": "r²SCAN", "before_relaxation": {"source": "a calculated one from the Alexandria database", "space_group": "C2/m", "cell": {"a": 8.15, "b": 3.626, "c": 7.744, "beta": 108.7}, "sites": [["Ni", "4i", 0.003, 0, 0.3396], ["Ni", "4i", 0.3356, 0, 0.1132], ["Ni", "4i", 0.3379, 0, 0.446], ["Rh", "4i", 0.3273, 0, 0.7712], ["Zn", "2a", 0, 0, 0]]}}, "values": {"formation_energy_eV_per_atom": -0.057, "energy_above_hull_meV_per_atom": 41, "cohesive_energy_eV_per_atom": 4.53, "band_gap_eV": 0.0, "states_at_fermi_level_per_eV_per_atom": 0.85, "unenhanced_sommerfeld_coefficient_mJ_per_K2_per_mol_of_atoms": 2.01, "density_g_per_cm3": 9.89, "volume_Å3_per_atom": 11.63, "magnetic_order": "ferromagnetic", "kind_of_order_is_decided_in_this_method": true, "net_moment_μB_per_formula_unit": 5.82, "dimensions_of_bonding": 3, "is_polar": false, "nearest_neighbours_Å": {"Ni–Ni": 2.47, "Ni–Rh": 2.51, "Ni–Zn": 2.54}, "neighbours": {"Ni1": "8 Ni at 2.47 to 2.56 Å, 3 Rh (1 at 2.52 and 2 at 2.56 Å) and 1 Zn at 2.60 Å [cuboctahedron]", "Ni2": "3 Zn (2 at 2.54 and 1 at 2.56 Å), 5 Ni (1 at 2.54 and 4 at 2.56 Å) and 4 Rh (2 at 2.54, 1 at 2.57 and 1 at 2.60 Å) [cuboctahedron]", "Ni3": "9 Ni at 2.48 to 2.58 Å and 3 Rh (2 at 2.51 and 1 at 2.52 Å) [cuboctahedron]", "Rh": "10 Ni at 2.51 to 2.60 Å and 2 Zn at 2.58 Å [cuboctahedron]", "Zn": "8 Ni (4 at 2.54, 2 at 2.56 and 2 at 2.60 Å) and 4 Rh at 2.58 Å [cuboctahedron]"}, "shortest_distances_of_other_pairs_Å": {"Rh–Rh": 3.58, "Zn–Zn": 3.58}, "lowest_mixture_of_other_formulas": [{"formula": "Ni4Rh", "space_group": "I4/m", "share_of_atoms": 0.556, "formation_energy_eV_per_atom": -0.002, "structure_is_from": "Alexandria"}, {"formula": "RhZn", "space_group": "Pm-3m", "share_of_atoms": 0.222, "formation_energy_eV_per_atom": -0.436, "structure_is_from": "the Materials Project"}, {"formula": "Ni", "share_of_atoms": 0.222}], "energy_above_that_mixture_meV_per_atom": 41}, "run_times": {"relaxation_and_ground_state": ["The learned potential PET-OMat, first guess at the structure, which DFT may not use (9 atoms): 11 s on 4 vCPUs (AMD EPYC).", "r²SCAN single point, 13 runs (9 atoms): from 13 s (100 k-points, spin-polarised) to 56 s (300 k-points, spin-polarised, light settings) on 4 vCPUs (AMD EPYC), summing to 6.0 min.", "r²SCAN single point, 29 runs (spin-polarised): from 7 s (18 atoms, 160 k-points, light settings) to 68 s (18 atoms, 150 k-points, light settings) on 16 vCPUs (AMD EPYC), summing to 11 min.", "r²SCAN relaxation, 3 runs (spin-polarised): from 21 s (9 atoms, 384 k-points, 6 steps) to 32 s (18 atoms, 192 k-points, 5 steps) on 16 vCPUs (AMD EPYC), summing to 80 s.", "r²SCAN single point, 4 runs (9 atoms, 300 k-points, spin-polarised, light settings): 2.2 to 5.6 min each on 4 vCPUs (AMD EPYC), summing to 15 min.", "r²SCAN single point with band energies, 2 runs (9 atoms, 864 k-points, bands at 258 k-points, spin-polarised): 25 to 32 s each on 16 vCPUs (AMD EPYC).", "Together these used 4.9 vCPU-hours."]}}